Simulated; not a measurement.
{"formula": "Ba2TaN3", "space_group": "C2/c", "property": "core-level shift in X-ray photoemission", "of": {"line": "Ta 4f", "reference": "tantalum, in space group 229"}, "method": {"name": "r²SCAN without spin–orbit coupling, with a core electron taken out of one atom in a supercell of 72 atoms, and the valence electrons relaxed (ΔSCF). Our own script subtracts the reference crystal's result", "program": "VASP 6.6.1, with our DFT code and pydefect 0.10.1 for a charged supercell's images", "known_error": "In our tests on 31 lines of mostly covalent crystals with a gap and no oxygen or halogen, it missed the measured shifts by 0.3 eV on average, usually too high, and by about 0.9 in diamond, AlN and ZnS, while in ionic oxides most shifts were about 1 eV too high."}, "notes": ["The hole leaves the supercell charged. The screening part includes a correction of +0.31 eV for its periodic images, with the electrons' permittivity of 5.5 to 5.8 that our DFT code gives in r²SCAN.", "Counted from the valence band's top, as the known error's measurements of such crystals are too, a shift tells as much of that top as of the atom's charge. Counted from the Fermi level, as most spectra are, the line would lie higher by up to that top's real distance from the conduction band. The top is r²SCAN's, whose error differs between kinds of state, so a small shift between two crystals with unlike tops may be the functional's.", "A positive shift is a higher binding energy than the reference's. The initial-state part is from the level's depth in the ground state, and the screening part is positive where the hole is screened less well than in the reference. Satellites, vibrations and surfaces are left out.", "The level's depth is from the crystal's own cell, and the screening part from two runs of the supercell with the same settings, with the hole and without. There the hole's atom is a species of its own, and the others may have softer PAW files.", "The reference was calculated at its measured structure.", "The remaining notes are on the crystal's structure and ground state.", "One of its competing phases is an azide, and r²SCAN makes azides too stable beside N₂. So an azide can seem stable though the real one would release energy by giving off N₂.", "The gap in r²SCAN is typically 20 to 30% too narrow, by our tests."], "structure": {"cell": {"a": 6.171, "b": 11.853, "c": 13.303, "beta": 91.19}, "sites": [["Ba", "8f", 0.2435, 0.1141, 0.4238], ["Ba", "8f", 0.2495, 0.1977, 0.859], ["Ta", "8f", 0.2403, 0.4972, 0.3336], ["N", "4e", 0, 0.0072, 0.25], ["N", "4e", 0, 0.5599, 0.25], ["N", "8f", 0.1911, 0.3428, 0.3713], ["N", "8f", 0.2255, 0.0903, 0.0503]], "relaxed_in": "r²SCAN", "starting_structure": "a calculated one from the Materials Project"}, "values": {"binding_energy_from_the_valence_band_top_eV": 22.08, "binding_energy_shift_eV": 0.48, "initial_state_part_eV": -0.92, "screening_part_eV": 1.39, "counted_from": "the valence band's top", "reference_counted_from": "the Fermi level"}, "ground_state": {"method": "r²SCAN", "program": "our DFT code", "energy_above_hull_meV_per_atom": 0, "magnetic_order": "none"}, "run_times": {"this_property": ["Our DFT code, r²SCAN DFPT permittivity and Born charges with their ground state (24 atoms, 48 k-points, further k-points of its own for the field's response): 40 s on 16 vCPUs (AMD EPYC).", "pydefect, image-charge correction: 2 s on 4 vCPUs (AMD EPYC).", "Its runs, timed or not, include those on its reference."]}}